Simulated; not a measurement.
{"formula": "Ca2Pd4SbAs3", "space_group": "P-4m2", "property": "Mössbauer parameters", "of": {"nucleus": "121Sb"}, "method": {"name": "r²SCAN", "program": "dft", "known_error": "In our tests its isomer shifts missed 16 measured ones by 0.5 mm/s on average, and its quadrupole couplings missed 83 measured ones of various elements, three of them Sb's, by 10% in the median."}, "notes": ["The parameters are for atoms at rest. Velocities are for the γ ray of 37.13 keV. The coupling is eQVzz, for the ground level's tabulated quadrupole moment Q of −543 mb (Stone, IAEA, INDC(NDS)-0833, 2021).", "The isomer shift is against InSb, from the density at the nucleus by a straight line that is fitted to the measured shifts of 16 sites. In our tests that line put InSb itself at +0.47 mm/s, and not at zero. How well it ranks similar crystals hasn't been tested.", "Spin–orbit coupling is left out, which can move the gradients at and beside Sb. In our tests it moved some heavy elements' by next to nothing, and Bi's in Bi₂Se₃ by over half."], "structure": {"cell": {"a": 4.334, "c": 10.601}, "sites": [["Ca", "2g", 0, 0.5, 0.2322], ["Pd", "1a", 0, 0, 0], ["Pd", "1b", 0.5, 0.5, 0], ["Pd", "2g", 0, 0.5, 0.6422], ["Sb", "1c", 0.5, 0.5, 0.5], ["As", "1d", 0, 0, 0.5], ["As", "2g", 0, 0.5, 0.871]], "relaxed_in": "r²SCAN", "starting_structure": "a calculated one from the Alexandria database"}, "values": {"sites": {"Sb": {"isomer_shift_mm_per_s": -0.6, "quadrupole_coupling_mm_per_s": 7.5, "Vzz_1e21_V_per_m2": -17.1, "asymmetry": 0, "Vzz_axis": "along c"}}}, "ground_state": {"method": "r²SCAN", "program": "dft", "energy_above_hull_meV_per_atom": 66, "magnetic_order": "none"}, "notes_on_the_results": {"notes": ["By Löwdin's projections, Sb's valence shell holds 1.64 s and 3.36 p electrons, of which the p orbital along the axis of Vzz holds 1.30 electrons, and the two across it 1.03 each on average. These counts move charge from anions to cations, so they compare only between sites with like neighbours, and to about 0.03 electron. In our tests such counts followed large changes of a gradient, but not always those of about 10%. In a few test crystals an s electron was worth about −19 mm/s of shift, and a p electron +1."]}, "run_times": {"this_property": ["r²SCAN single point with electric field gradients, 2 runs (10 atoms): 18 s (968 k-points) and 27 s (1,960 k-points) on 16 vCPUs (AMD EPYC).", "r²SCAN single point (10 atoms, 432 k-points): 49 s on 4 vCPUs (AMD EPYC).", "Together these used 15 vCPU-minutes."]}}